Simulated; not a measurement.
{"material": "amorphous Fe₃₉Co₃₁B₂₀Cr₁₀", "nominal_atomic_percent": {"B": 20.0, "Co": 31.0, "Cr": 10.0, "Fe": 39.0}, "how_its_cells_were_made": "The learned potential PET-OMat-S 1.0 cooled 4 melts of about 100 atoms (starting temperature 2700 to 3000 K) at 73 to 83 K/ps, with its pressure corrected to DFT's, to 45% of their starting temperature, and then to 300 K in a few ps. VASP, in r²SCAN at one k-point, with collinear spin from a ferromagnetic start, then relaxed each glass's atoms and volume at 0 K. So fast a quench leaves more disorder than a real glass has, and the composition may really crystallise or unmix.", "cell": "Number 2 of 2. One cell's values scatter about the glass's.", "atoms_in_the_cell": {"B": 20, "Co": 32, "Cr": 10, "Fe": 40}, "structure": {"method": "A learned potential's quench, relaxed in r²SCAN by VASP.", "cubic_cell_side_angstrom": 10.209, "positions_angstrom": {"B": [[9.81, 3.7, 5.43], [3.08, 7.69, 6.71], [10.11, 9.73, 8.39], [2.89, 1.16, 5.27], [8.15, 2.65, 8.03], [7.56, 2.92, 2.94], [9.58, 0.44, 4.56], [0.83, 6.33, 4.69], [7.22, 7.77, 0.55], [7.87, 7.09, 2.01], [3.95, 3.46, 1.92], [7.42, 7.07, 6.88], [5.09, 1.34, 10.04], [3.48, 7.28, 3.02], [7.16, 3.62, 0.87], [1.13, 3.08, 9.62], [3.88, 9.56, 7.21], [4.26, 4.54, 7.32], [10.16, 4.84, 4.12], [7.03, 5.84, 5.71]], "Co": [[8.76, 1.98, 5.76], [2.37, 9.48, 5.74], [1.19, 9.4, 0.32], [0.67, 1.85, 0.96], [4.64, 8.39, 5.59], [2.41, 3.55, 7.93], [0.65, 4.98, 6.57], [3.18, 8.39, 1.45], [8.37, 4.22, 6.87], [5.31, 0.69, 8.01], [4.61, 2.91, 8.53], [6.46, 8.88, 7.3], [2.7, 6.01, 7.87], [8.54, 2.13, 1.39], [2.37, 0.42, 1.9], [6.79, 7.93, 5.14], [5.08, 7.74, 0.3], [7.1, 6.16, 3.61], [1.4, 0.7, 4.06], [6.09, 1.83, 1.84], [5.2, 3.57, 0.43], [1.08, 6.65, 0.99], [6.26, 9.56, 9.59], [2.54, 7.34, 4.74], [3.82, 3.91, 3.89], [0.22, 8.66, 4.82], [2.9, 1.15, 7.35], [5.92, 10.03, 3.63], [4.39, 8.01, 8.26], [7.33, 0.09, 5.61], [1.24, 1.08, 8.96], [1.0, 7.3, 6.62]], "Cr": [[9.86, 2.63, 3.49], [0.35, 7.57, 9.02], [2.72, 4.53, 0.23], [7.96, 4.17, 4.58], [2.02, 5.5, 3.06], [3.99, 2.82, 6.06], [7.47, 9.82, 1.51], [0.12, 2.77, 7.56], [0.32, 4.31, 1.48], [9.02, 6.42, 5.4]], "Fe": [[5.86, 4.16, 2.8], [5.76, 7.9, 2.6], [7.01, 1.98, 9.62], [4.86, 0.52, 5.7], [8.97, 8.62, 6.76], [8.96, 6.14, 7.95], [3.1, 2.03, 0.21], [4.24, 5.81, 1.67], [5.67, 4.38, 5.6], [1.3, 8.26, 2.83], [9.24, 0.47, 10.08], [6.71, 6.95, 8.87], [5.27, 6.38, 6.84], [8.38, 4.66, 2.19], [8.8, 6.08, 0.2], [3.99, 1.57, 3.43], [6.49, 2.42, 6.87], [1.92, 9.06, 8.08], [8.25, 0.59, 7.86], [7.92, 0.99, 3.47], [9.45, 8.26, 1.16], [9.99, 0.15, 2.38], [1.64, 2.93, 5.22], [8.42, 8.6, 9.18], [6.13, 2.27, 4.44], [6.49, 5.75, 0.95], [0.39, 0.39, 6.49], [6.93, 4.41, 8.88], [8.4, 8.69, 3.65], [2.06, 2.88, 2.56], [3.59, 9.93, 9.59], [2.98, 5.19, 5.71], [9.7, 6.52, 2.91], [4.71, 5.52, 9.2], [2.79, 7.21, 9.8], [4.81, 10.13, 1.48], [4.76, 6.23, 4.25], [9.09, 3.54, 9.7], [0.73, 5.12, 9.08], [3.59, 9.36, 3.65]]}}, "density": {"method": "The volume that VASP's r²SCAN gave after the learned potential's quench.", "known_error": "Against 31 measured amorphous metals it was 3% high on average, and its root-mean-square error in a change was 9%.", "g_per_cm3": 7.58}}